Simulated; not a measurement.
{"formula": "Ag3Au2Ge", "space_group": "Imma", "property": "electric field gradients and quadrupole couplings", "method": {"name": "r²SCAN", "program": "dft", "known_error": "These runs use's own PAW data, which differ from the ground state's."}, "notes": ["The gradients are for atoms at rest. Vzz is the tensor's principal value of largest size. A coupling is the size of eQVzz/h, for the isotope's tabulated quadrupole moment Q (Stone, IAEA, INDC(NDS)-0833, 2021). A site's number counts its element's sites in the structure's order.", "Spin–orbit coupling is left out, which can move the gradients at and beside Au. In our tests it moved some heavy elements' by next to nothing, and Bi's in Bi₂Se₃ by over half."], "caution": "Some of these results are doubtful; see the notes after them.", "values": {"sites": {"Ag1": {"Vzz_1e21_V_per_m2": -5.86, "asymmetry": 0.67}, "Ag2": {"Vzz_1e21_V_per_m2": -1.7, "asymmetry": 0.83}, "Au": {"Vzz_1e21_V_per_m2": -11.4, "asymmetry": 0.96, "Vzz_axis": "towards a neighbouring Au", "isotope": "197Au", "quadrupole_coupling_size_MHz": 150, "highest_NQR_line_MHz": 86.0}, "Ge": {"Vzz_1e21_V_per_m2": -9.92, "asymmetry": 0.52, "isotope": "73Ge", "quadrupole_coupling_size_MHz": 47.0, "highest_NQR_line_MHz": 7.66}}}, "structure": {"cell": {"a": 5.806, "b": 14.57, "c": 5.078}, "sites": [["Ag", "4e", 0, 0.25, 0.0772], ["Ag", "8h", 0, 0.0601, 0.2495], ["Au", "8g", 0.25, 0.6083, 0.25], ["Ge", "4e", 0, 0.25, 0.5672]], "relaxed_in": "r²SCAN", "starting_structure": "a calculated one from the Alexandria database"}, "ground_state": {"method": "r²SCAN", "program": "dft", "energy_above_hull_meV_per_atom": 131, "magnetic_order": "none"}, "notes_on_the_results": {"notes": ["By Löwdin's projections in the DFT code, Au's d orbitals hold 9.72 electrons, and dxy + dx²−y² − (dxz + dyz)/2 − dz² is +0.01, with z along the axis of Vzz. These counts move charge from anions to cations, so they compare only between sites with like neighbours, and to about 0.03 electron. A positive imbalance makes Vzz more positive, but uneven p orbitals, which aren't counted, often outweigh it.", "The gradient at Au is less sure than the known error says. Those of linear gold(I) were 11 to 38% too small, and those of square-planar gold(III) up to 1.9 mm/s off, most of all where the measured one is near zero.", "At Ag1, Ag2 and Ge, a coarser mesh of k-points may change the gradient by up to a quarter, or by 0.04 × 10²¹ V/m² where it is small.", "Where the asymmetry is near 1, Vzz's sign and axis say little."]}, "run_times": {"this_property": ["r²SCAN single point with electric field gradients (12 atoms, 972 k-points): 2.5 min on 4 vCPUs (Intel Xeon).", "r²SCAN single point with electric field gradients on a coarser k-mesh as a check (12 atoms, 400 k-points): 59 s on 4 vCPUs (Intel Xeon).", "r²SCAN single point (12 atoms, 400 k-points): 51 s on 4 vCPUs (Intel Xeon).", "Together these used 17 vCPU-minutes."]}}